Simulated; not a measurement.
{"material": "amorphous La₆₂Hf₃₈ oxynitride with 35% N", "nominal_atomic_percent": {"Hf": 15.58, "La": 25.43, "N": 20.65, "O": 38.34}, "how_its_cells_were_made": "The learned potential PET-MAD-S 1.6 cooled 6 melts of about 100 atoms (starting temperature 4400 to 4500 K) at 97 to 300 K/ps, with its pressure corrected to DFT's, to 45% of their starting temperature, and then to 300 K in a few ps. VASP, in r²SCAN+rVV10 without spin, then relaxed each glass's atoms and volume at 0 K. Springs kept the hot anions from pairing. So fast a quench leaves more disorder than a real glass has, and the composition may really crystallise or unmix.", "cell": "Number 1 of 6. One cell's values scatter about the glass's.", "atoms_in_the_cell": {"Hf": 16, "La": 25, "N": 21, "O": 38}, "structure": {"method": "A learned potential's quench, last relaxed in r²SCAN+rVV10 by our DFT code.", "cubic_cell_side_angstrom": 11.838, "positions_angstrom": {"Hf": [[8.51, 0.58, 1.96], [0.55, 8.91, 2.18], [7.27, 8.55, 10.17], [9.63, 8.7, 0.82], [2.48, 8.77, 7.9], [2.72, 10.49, 3.79], [1.17, 10.42, 10.93], [2.58, 6.84, 5.63], [2.51, 3.99, 1.76], [5.71, 6.6, 8.22], [5.71, 3.66, 2.1], [8.89, 11.44, 4.83], [2.93, 4.8, 7.96], [5.94, 5.3, 5.18], [5.41, 2.95, 7.87], [11.35, 11.24, 7.74]], "La": [[8.62, 7.73, 6.77], [8.39, 6.7, 3.22], [5.42, 8.96, 5.5], [3.79, 0.99, 1.04], [5.67, 0.97, 4.2], [11.25, 8.04, 9.25], [8.71, 4.99, 9.68], [0.86, 2.29, 9.39], [0.05, 1.43, 4.7], [11.77, 5.59, 3.5], [3.72, 7.11, 2.52], [11.49, 5.18, 6.98], [4.57, 10.44, 10.25], [7.02, 11.12, 7.69], [3.24, 0.16, 7.02], [6.28, 9.82, 1.64], [8.5, 3.14, 4.22], [3.14, 3.32, 5.03], [11.78, 8.87, 5.55], [9.64, 3.52, 0.8], [9.38, 2.23, 7.5], [9.59, 11.16, 10.6], [0.85, 5.51, 11.27], [5.37, 5.01, 11.16], [6.81, 1.65, 10.83]], "N": [[5.62, 3.25, 5.86], [1.0, 7.52, 7.1], [4.82, 4.74, 8.88], [4.13, 2.68, 2.83], [3.86, 7.04, 7.38], [10.49, 9.34, 7.65], [3.25, 2.78, 7.62], [1.85, 4.97, 6.14], [1.89, 8.87, 9.84], [10.69, 7.71, 2.36], [7.22, 2.12, 2.34], [9.26, 8.54, 10.64], [11.62, 9.68, 0.43], [3.03, 9.16, 5.25], [6.85, 4.79, 3.47], [6.71, 8.52, 8.17], [9.81, 1.06, 3.39], [4.08, 5.82, 4.56], [4.28, 5.13, 1.33], [0.01, 11.59, 9.75], [1.63, 3.39, 0.04]], "O": [[10.63, 3.4, 8.97], [1.31, 4.73, 9.07], [5.46, 0.99, 8.67], [7.0, 7.14, 5.05], [2.56, 9.23, 2.04], [5.19, 2.75, 0.12], [1.35, 10.46, 7.21], [7.43, 2.99, 8.79], [7.63, 4.03, 11.63], [5.29, 11.39, 5.94], [7.86, 7.95, 1.42], [7.96, 1.01, 5.77], [0.66, 10.35, 3.56], [0.14, 1.38, 7.28], [6.82, 6.51, 10.03], [5.38, 8.55, 3.22], [2.45, 0.53, 4.79], [1.54, 5.79, 1.66], [1.37, 7.37, 3.97], [10.73, 11.4, 5.66], [8.75, 10.52, 1.04], [6.99, 5.64, 7.12], [9.02, 1.29, 0.04], [7.24, 10.67, 10.0], [10.45, 5.19, 11.36], [7.45, 11.26, 3.32], [5.63, 8.76, 11.39], [4.08, 10.1, 8.06], [1.28, 3.46, 3.37], [9.93, 6.35, 8.28], [10.51, 3.3, 5.59], [10.33, 6.68, 5.28], [9.32, 0.14, 8.34], [9.72, 4.61, 2.8], [8.02, 9.9, 5.76], [2.72, 11.62, 11.2], [4.37, 11.35, 2.86], [5.58, 11.76, 0.17]]}}, "density": {"method": "The volume that VASP's r²SCAN+rVV10 gave after the learned potential's quench.", "known_error": "It was 4% from the measured density (root mean square) in 45 oxide glasses and dense films.", "g_per_cm3": 7.24}, "thermal_conductivity": {"method": "Calculated by the harmonic theory of Allen and Feldman, in r²SCAN+rVV10 without spin, by our plane-wave PAW DFT code. That relaxed the cell's atoms again at its volume, to 0.003 eV/Å, and found its force constants by perturbation theory, at 500 eV and Γ. They were interpolated to 4×4×4 wavevectors, with the long-ranged forces of the Born charges. A mode's diffusivity sums its couplings to the others by the heat flux, and we gave that sum's delta function a Gaussian's standard deviation of 0.88 meV, which is four spacings of the lower half of the modes. The modes have Bose–Einstein statistics, and the structure is frozen at every temperature. Anharmonicity, the long free paths of sound waves, any electrons' heat and a film's interfaces are left out.", "known_error": "It usually reads low, and it failed its check on films. For about 55 bulk oxide glasses at room temperature, it gave a median 0.8 of the measured value, and 0.65 to 1.1 for eight in ten. About a quarter of those were measured as diffusivities, which we multiplied by our own heat capacities. For 19 oxide and nitride films the median was 0.8 too, but that range was 0.5 to 1.6, and it predicted the changes between one laboratory's films no better than assuming none. In–Zn and In–Ga–Zn oxides read 0.45 to 0.75, and no oxide of Hf or Zr could be checked. Other temperatures are nearly unchecked, and the cold values can be much lower still, as Si₃N₄'s was at 100 K.", "at_300_k_w_per_m_k": 0.667, "along_x_y_and_z_at_300_k_w_per_m_k": [0.676, 0.653, 0.674], "by_temperature_w_per_m_k": {"100 K": 0.38, "150 K": 0.494, "200 K": 0.574, "250 K": 0.629, "300 K": 0.667, "400 K": 0.713, "500 K": 0.738, "600 K": 0.752}}, "dielectric_response": {"method": "Perturbation theory in r²SCAN+rVV10 by our DFT code, on a shifted 2×2×2 mesh, with the ions' part from the harmonic modes at Γ. One soft mode can dominate that part in a cell.", "known_error": "These weren't themselves checked against measurements. In 356 oxide cells both constants were a median 2% above those of a method in VASP, whose static constant erred by about 25% against measured oxides. That one was 1.6 to 1.8 times too high for five of nine films with much La or Zr, and only 0.4 to 0.6 of the four highest measured constants, those of Nb₂O₅, SrTa₂O₆, LaLuO₃ and a bismuth borate.", "electronic_dielectric_constant": 5.12, "static_dielectric_constant": 23.4, "mean_born_charges_e": {"Hf": 4.13, "La": 4.11, "N": -3.17, "O": -2.69}}, "notes_on_the_results": {"remarks": ["1 of the 6 melts showed Bragg peaks at first, and ended amorphous only when cooled again, faster."]}, "run_times": ["r²SCAN+rVV10 relaxation, perturbation theory with a field and Allen–Feldman sums in our DFT code (100 atoms): 905 s on 16 vCPUs (AMD EPYC)."]}